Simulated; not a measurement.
{"formula": "C8H20Cl4N2Pb", "space_group": "P2_1/c", "property": "point defect", "of": {"defect": "N vacancy"}, "method": {"name": "r²SCAN+rVV10 supercell at one k-point, searched from several starting structures in PBEsol, corrected for its size, and set against HSE06's band edges", "program": "VASP 6.6.1, with our DFT code for the band edges and the permittivity, and pydefect 0.10.1 for the correction", "known_error": "Seven anion vacancies' levels were 0.6 eV from measured ones on average; formation energies were 0.5 eV off for Schottky and Frenkel pairs, nearly all in halides, and a like calculation of neutral oxygen vacancies was 0.8 eV off."}, "notes": ["Charges from +3 to −1 were calculated, in a supercell of 140 atoms whose images lie 11.1 Å apart. There, at one mean-value k-point, away from Γ, VASP relaxed 15 defect structures with PBEsol, and then, with r²SCAN+rVV10, the best at each charge that the defect held. A relaxation stops, often at its first step in the second functional, once it is predicted to gain under 4 meV more in the first or 8 meV in the second, and that gain is counted. One that runs out of steps may have up to 50 meV left. The size correction (after Kumagai and Oba) uses a static permittivity taken as 4.4 to 8.5 by axis. In our DFT code's perturbation theory with r²SCAN a polar vibration is imaginary, at 24i cm⁻¹, so the crystal has no static permittivity of its own, and that vibration is taken as real and very soft.", "Only the nearest neighbours are listed, so longer bonds may be left out. In such a compound of Pb, HSE06's gap may be too wide as well as too narrow, and the levels' depths err with it. The edges' error also passes into the formation energies of charged states, and of those with a shallow or localised carrier.", "The remaining notes are on the crystal's structure and ground state.", "Without spin–orbit coupling, the gap in r²SCAN+rVV10 of a halide of Tl or Pb is typically about 10% too narrow.", "With spin–orbit coupling a gap in r²SCAN+rVV10 is usually too narrow, so it needn't be nearer the real one than the gap without."], "caution": "Some of these results are doubtful; see the notes after them.", "values": {"host_band_gap_eV": 3.9, "stable_charges": [1, -1], "further_charges_may_be_stable": true, "transition_levels": [{"charges": "+1/-1", "above_valence_band_eV": 0.89, "below_conduction_band_eV": 3.0}], "formation_energy_with_fermi_level_at_valence_band_top_eV": {"+1": 0.44, "-1": 2.23}, "formation_energy_with_fermi_level_in_mid_gap_eV": 0.28, "growth_for_these_energies": {"chemical_potentials_from_elements_at_0_K_eV": {"N": -1.75}, "in_equilibrium_with": ["the phases into which the crystal would decompose, in its place", "elemental C", "Cl₂ gas at 1000 K and 1 bar", "solid CH₄ from the Materials Project", "solid NH₄Cl from the Materials Project"]}, "opposite_growth": {"chemical_potentials_from_elements_at_0_K_eV": {"N": -1.03}, "in_equilibrium_with": ["the phases into which the crystal would decompose, in its place", "elemental C", "N₂ gas at 1000 K and 1 bar", "solid CH₄ from the Materials Project"], "adds_to_formation_energy_eV": 0.72}}, "structure": {"cell": {"a": 12.918, "b": 7.61, "c": 8.031, "beta": 107.19}, "sites": [["N", "4e", 0.1915, 0.0264, 0.5289], ["H", "4e", 0.1252, 0.5235, 0.059], ["H", "4e", 0.178, 0.0255, 0.3956], ["H", "4e", 0.2014, 0.157, 0.5683], ["H", "4e", 0.2682, 0.7165, 0.0946], ["H", "4e", 0.3298, 0.618, 0.4059], ["H", "4e", 0.3404, 0.1006, 0.8361], ["H", "4e", 0.3945, 0.1088, 0.5394], ["H", "4e", 0.4118, 0.6057, 0.9652], ["H", "4e", 0.481, 0.7075, 0.2789], ["H", "4e", 0.4739, 0.5117, 0.6758], ["Pb", "2a", 0, 0, 0], ["C", "4e", 0.2898, 0.5778, 0.1153], ["C", "4e", 0.3492, 0.5379, 0.307], ["C", "4e", 0.3933, 0.5314, 0.0687], ["C", "4e", 0.4562, 0.57, 0.2614], ["Cl", "4e", 0.0433, 0.6917, 0.2179], ["Cl", "4e", 0.2253, 0.0748, 0.1506]], "relaxed_in": "r²SCAN+rVV10", "starting_structure": "a measured one from the Crystallography Open Database"}, "ground_state": {"method": "r²SCAN+rVV10", "program": "our DFT code", "energy_above_hull_meV_per_atom": 116, "magnetic_order": "none"}, "notes_on_the_results": {"notes": ["By its imaginary polar vibration the perfect crystal would distort at 0 K, and these numbers are for the undistorted form.", "Aligned by the mean electrostatic potential, HSE06's valence-band top lies 0.28 eV below r²SCAN+rVV10's, and its conduction-band bottom 0.18 eV above r²SCAN+rVV10's, whose gap is 3.44 eV with the supercell's settings. These values leave out spin–orbit coupling, which narrows the ground state's gap by 0.84 eV. Unless it is said below, a deep level stays put while those edges move, so its depth changes by that edge's shift.", "The level (+1/−1) takes more than one electron at once, but there the charge 0 lies 0.04 eV higher with its hole self-trapped (and its self-interaction taken out), so near that a negative U isn't shown.", "At a charge of +1, one H atom nearby moves 1.1 Å away from the site, and then has 1 Cl at 1.33 Å, while 2 other H atoms move 1.0 Å, and 6 atoms have between them formed 1 C–H bond of 1.10 Å and 2 Cl–H bonds of 1.32 Å. At a charge of −1, one H atom nearby moves 1.4 Å away from the site, and then has 1 H at 0.75 Å, while 2 other H atoms move 1.1 to 1.3 Å, and 4 atoms have between them formed 1 H–H bond of 0.75 Å and 1 C–H bond of 1.08 Å.", "By these energies the crystal can't form from Cl₂, H₂ and N₂ at 1000 K and 1 bar (−1.20 eV for Cl, −0.71 eV for H and −1.03 eV for N), so, of the growths that its competing phases allow, the one that needs the least of those gases is taken, whether or not it is the best. These energies put the crystal 116 meV per atom above its competing phases of other formulas, so it is taken as level with them, which narrows the chemical potentials' range or fixes them.", "The following capture's numbers are only for information, and aren't settled, since one of its two states is never stable. At a charge of 0 the defect can capture an electron from the conduction-band bottom, which frees 3.05 eV. The atoms then move, by 3.2 amu^½ Å in mass-weighted distance, and give 0.78 eV to phonons, so the emission peaks at 2.26 eV. Of that relaxation, 0.32 eV is the correction for the cell's size, mostly for the ions' polarisation beyond it. The motion and its forces are only those within the cell. By the forces that set off that motion, the phonons' mean energy is 52 meV, and so the Huang–Rhys factor is 15. That makes the band 0.47 eV wide at half its height in the cold, and 0.54 eV at 300 K. The two states' parabolas cross 1.6 eV up, which is the classical barrier to capture without light. Any error in HSE06's gap passes into these energies. This capture is at the level (0/−1), 0.85 eV above the valence-band top and 3.05 eV below the conduction-band bottom. That isn't among the levels above, since the state at a charge of 0 misses being stable by 0.04 eV where it comes nearest. In that state the hole traps itself. 28% of its orbital is on one Pb, with 58% in all on five Cl nearby. The Pb's 6 bonds to Cl, of 2.79 to 2.93 Å, shorten by between 0.09 and 0.22 Å.", "With the Fermi level at the valence-band top, the formation energy is 1.58 eV at a charge of +3 and 1.38 eV at 0. By these runs those charges are never stable, and in a larger cell the defect may not keep +3.", "With the Fermi level less than 1.67 eV below the conduction-band bottom its energy is below zero, so it would form until it had pushed the Fermi level back. No growth is in equilibrium with so unstable a crystal. Its own atoms' chemical potentials are on average 0.12 eV higher than those that are used, and one element's may be many times that, which would shift the formation energies, but not the levels."]}, "run_times": {"this_property": ["Our DFT code, r²SCAN single point, 2 runs (70 atoms): 8 s (12 k-points) and 20 s (60 k-points) on 16 vCPUs (AMD EPYC).", "Our DFT code, r²SCAN single point with band energies, 2 runs (70 atoms, 12 k-points): 11 s (bands at 10 k-points) and 22 s (bands at 44 k-points) on 16 vCPUs (AMD EPYC).", "Our DFT code, HSE06 single point with band energies (70 atoms, 12 k-points, bands at 1 k-point): 2.5 min on 32 vCPUs (AMD EPYC).", "Our DFT code, r²SCAN single point with band energies (70 atoms, 24 k-points, bands at 4 k-points): 26 s on 16 vCPUs (Intel Xeon).", "Our DFT code, r²SCAN DFPT Γ-point phonons, permittivity and Born charges with their ground state (70 atoms, 12 k-points, further k-points of its own for the field's response): 2.1 min on 16 vCPUs (AMD EPYC).", "pydefect, finite-size charge corrections, 25 runs: 2 to 8 s each on 4 vCPUs, summing to 97 s.", "Its runs, timed or not, include those on the perfect crystal, and any on an element, but not those behind its hull of competing phases."]}}